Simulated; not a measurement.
{"formula": "YPSe", "space_group": "Pnma", "property": "band gap", "method": {"name": "HSE06, without phonons or spin–orbit coupling, but for the values that name the coupling", "program": "dft", "known_error": "In our tests on 27 semiconductors to which it gave under 1 eV, HSE06 missed the measured gap by 0.2 eV on average."}, "notes": ["The change that spin–orbit coupling makes to the gap is from HSE06 made self-consistent with it.", "Coordinates of k are in the reciprocal axes of the conventional cell."], "structure": {"cell": {"a": 7.205, "b": 3.76, "c": 9.387}, "sites": [["Y", "4c", 0.2176, 0.25, 0.1614], ["P", "4c", 0.0865, 0.25, 0.4629], ["Se", "4c", 0.0881, 0.25, 0.849]], "relaxed_in": "r²SCAN", "starting_structure": "a calculated one from the Alexandria database"}, "values": {"band_gap_eV": 0.34, "gap_type": "indirect", "valence_top_at": "zone-boundary point k = (0.5, 0, 0.5)", "conduction_bottom_at": "Γ", "least_direct_gap_eV": 0.56, "least_direct_gap_at": "zone-boundary point k = (0.5, 0, 0.5)", "band_gap_with_spin_orbit_eV": 0.33, "least_direct_gap_with_spin_orbit_eV": 0.55}, "ground_state": {"method": "r²SCAN", "program": "dft", "energy_above_hull_meV_per_atom": 30, "band_gap_eV": 0.09, "magnetic_order": "none"}, "notes_on_the_results": {"notes": ["The remaining notes are on the crystal's structure and ground state.", "The crystal lies 30 meV per atom above another structure of this formula, one built by analogy with a form of YPS, in space group Pnma too but with its atoms arranged differently."]}, "run_times": {"this_property": ["HSE06 single point with band energies, 6 runs (12 atoms): from 19 s (20 k-points, bands at 5 k-points) to 88 s (72 k-points, bands at 5 k-points) on 16 vCPUs, summing to 4.1 min.", "r²SCAN+SOC single point with band energies (12 atoms, 48 k-points, with a search for the band edges over many further k-points): 15 s on 16 vCPUs (Intel Xeon).", "HSE06+SOC single point with band energies, 2 runs (12 atoms, 54 k-points): 2.8 min (bands at 1 k-point) and 6.7 min (bands at 7 k-points) on 32 vCPUs (Intel Xeon).", "Together these used 6.2 vCPU-hours."]}}